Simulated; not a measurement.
{"material": "amorphous Si₀.₈La₀.₂O₁.₉ on 4H-SiC", "family": "amorphous insulators on GaN and silicon carbide", "design": {"channel": "4H-SiC", "host": "Si", "guest": "La", "share": 0.2, "nitrogen": 0}, "what": "one periodic stack of amorphous Si₀.₈La₀.₂O₁.₉ and 4H-SiC(0001), with two interfaces", "formula": "La8C120H24O88Si152", "method": "Quenched from the melt with the learned potential PET-MAD, and partly relaxed in r²SCAN with the channel's inner planes held. The barriers use this stack's line-up, HSE06 edges for the channel, and dielectric-dependent PBE0 edges for the vibrating glass. The channel is two mirrored halves, whose backs are capped with hydrogen and face each other across a gap.", "check_against_measurements": {"summary": "Barriers for holes were compared with 18 photoemission values from three groups, mostly of simple oxides on GaN. A change of insulator within one group's values was 0.63 eV off, against 1.03 eV for predicting no change, but among the metal oxides alone it was hardly better than predicting no change. Barriers for electrons failed the same check (1.6 eV off, no better than no change), and oxynitrides, the interface's own dipole and the other properties are unchecked.", "properties": {"barrier for holes": {"bar": "missed, with an error in a change of 0.63 eV, where 0.5 was allowed and predicting no change gives 1.03", "least_change_taken_as_resolved": "0.65 eV"}}, "failed": {"barrier for electrons": "an error in a change of 1.63 eV, against a bar of 0.50 and 1.60 for predicting no change"}}, "caveats": ["The hybrid's gaps of these glasses can miss those of real films by about 2 eV either way. Silica's is 9.9 eV against a measured 8.9 (Afanas'ev and Stesmans, 2000), and MgO's barriers on GaN are 2.3 eV for holes and 0.1 for electrons, against a measured 1.2 and 2.8 (Supardan and colleagues, 2019)."], "caution": "Some of these results are doubtful; see the notes after them.", "against_photoemission": "This very pair wasn't compared. In the check's SiO₂ on 4H-SiC, the insulator's conduction edge over the channel's valence edge is 0.13 eV above one group's measured value, and the barrier for holes is 0.88 eV above one group's measured value. This design may miss by another amount.", "quench_ps": 13.8, "barriers_ev": {"electrons": 2.349, "holes": 2.685}, "r2scan_gap_at_one_k_point_ev": 2.936, "largest_force_left_ev_angstrom": 0.537, "structure_from_learned_potential": {"lattice_angstrom": [[9.228, 5.328, 0.0], [-9.228, 5.328, 0.0], [0.0, 0.0, 47.991]], "sites_fractional": [["Si", 0.9995, 0.4996, 0.5704], ["Si", 0.168, 0.8363, 0.5704], ["Si", 0.9999, 0.0016, 0.5704], ["Si", 0.1644, 0.3326, 0.5712], ["Si", 0.3381, 0.6749, 0.5718], ["Si", 0.3328, 0.1651, 0.5707], ["Si", 0.5001, 0.4993, 0.5734], ["Si", 0.6663, 0.8372, 0.5704], ["Si", 0.4976, 0.0025, 0.5689], ["Si", 0.67, 0.3356, 0.5706], ["Si", 0.8343, 0.6643, 0.5713], ["Si", 0.8354, 0.1668, 0.5705], ["C", 0.168, 0.6678, 0.5589], ["C", 0.3318, 0.001, 0.556], ["C", 0.1682, 0.1682, 0.5578], ["C", 0.3341, 0.5026, 0.5601], ["C", 0.5008, 0.8365, 0.557], ["C", 0.5005, 0.3341, 0.5591], ["C", 0.6666, 0.667, 0.5596], ["C", 0.8332, 0.9999, 0.5572], ["C", 0.6683, 0.168, 0.5584], ["C", 0.8345, 0.5008, 0.5567], ["C", 0.9991, 0.8334, 0.5588], ["C", 0.0005, 0.3347, 0.5574], ["Si", 0.1671, 0.6668, 0.5188], ["Si", 0.3327, 0.0001, 0.5177], ["Si", 0.167, 0.1669, 0.5185], ["Si", 0.3336, 0.5004, 0.5193], ["Si", 0.4999, 0.8337, 0.5181], ["Si", 0.5, 0.3337, 0.519], ["Si", 0.6665, 0.6663, 0.5192], ["Si", 0.8331, 0.9999, 0.5182], ["Si", 0.6673, 0.1671, 0.5185], ["Si", 0.8335, 0.5001, 0.5181], ["Si", 0.9996, 0.8333, 0.5187], ["Si", 1.0, 0.3335, 0.5183], ["C", 0.1667, 0.5, 0.5056], ["C", 0.3333, 0.8333, 0.5056], ["C", 0.1667, 1.0, 0.5056], ["C", 0.3333, 0.3333, 0.5056], ["C", 0.5, 0.6667, 0.5056], ["C", 0.5, 0.1667, 0.5056], ["C", 0.6667, 0.5, 0.5056], ["C", 0.8333, 0.8333, 0.5056], ["C", 0.6667, 1.0, 0.5056], ["C", 0.8333, 0.3333, 0.5056], ["C", 0.0, 0.6667, 0.5056], ["C", 0.0, 0.1667, 0.5056], ["Si", 0.1667, 0.5, 0.4661], ["Si", 0.3333, 0.8333, 0.4661], ["Si", 0.1667, 1.0, 0.4661], ["Si", 0.3333, 0.3333, 0.4661], ["Si", 0.5, 0.6667, 0.4661], ["Si", 0.5, 0.1667, 0.4661], ["Si", 0.6667, 0.5, 0.4661], ["Si", 0.8333, 0.8333, 0.4661], ["Si", 0.6667, 1.0, 0.4661], ["Si", 0.8333, 0.3333, 0.4661], ["Si", 0.0, 0.6667, 0.4661], ["Si", 0.0, 0.1667, 0.4661], ["C", 0.1667, 0.6667, 0.453], ["C", 0.3333, 0.0, 0.453], ["C", 0.1667, 0.1667, 0.453], ["C", 0.3333, 0.5, 0.453], ["C", 0.5, 0.8333, 0.453], ["C", 0.5, 0.3333, 0.453], ["C", 0.6667, 0.6667, 0.453], ["C", 0.8333, 0.0, 0.453], ["C", 0.6667, 0.1667, 0.453], ["C", 0.8333, 0.5, 0.453], ["C", 0.0, 0.8333, 0.453], ["C", 0.0, 0.3333, 0.453], ["Si", 0.1667, 0.6667, 0.4136], ["Si", 0.3333, 0.0, 0.4136], ["Si", 0.1667, 0.1667, 0.4136], ["Si", 0.3333, 0.5, 0.4136], ["Si", 0.5, 0.8333, 0.4136], ["Si", 0.5, 0.3333, 0.4136], ["Si", 0.6667, 0.6667, 0.4136], ["Si", 0.8333, 0.0, 0.4136], ["Si", 0.6667, 0.1667, 0.4136], ["Si", 0.8333, 0.5, 0.4136], ["Si", 0.0, 0.8333, 0.4136], ["Si", 0.0, 0.3333, 0.4136], ["C", 1.0, 0.5, 0.4006], ["C", 0.1667, 0.8333, 0.4006], ["C", 0.0, 0.0, 0.4006], ["C", 0.1667, 0.3333, 0.4006], ["C", 0.3333, 0.6667, 0.4006], ["C", 0.3333, 0.1667, 0.4006], ["C", 0.5, 0.5, 0.4006], ["C", 0.6667, 0.8333, 0.4006], ["C", 0.5, 1.0, 0.4006], ["C", 0.6667, 0.3333, 0.4006], ["C", 0.8333, 0.6667, 0.4006], ["C", 0.8333, 0.1667, 0.4006], ["Si", 1.0, 0.5, 0.3612], ["Si", 0.1667, 0.8333, 0.3612], ["Si", 0.0, 0.0, 0.3612], ["Si", 0.1667, 0.3333, 0.3612], ["Si", 0.3333, 0.6667, 0.3612], ["Si", 0.3333, 0.1667, 0.3612], ["Si", 0.5, 0.5, 0.3612], ["Si", 0.6667, 0.8333, 0.3612], ["Si", 0.5, 1.0, 0.3612], ["Si", 0.6667, 0.3333, 0.3612], ["Si", 0.8333, 0.6667, 0.3612], ["Si", 0.8333, 0.1667, 0.3612], ["C", 0.1667, 0.6667, 0.348], ["C", 0.3333, 0.0, 0.348], ["C", 0.1667, 0.1667, 0.348], ["C", 0.3333, 0.5, 0.348], ["C", 0.5, 0.8333, 0.348], ["C", 0.5, 0.3333, 0.348], ["C", 0.6667, 0.6667, 0.348], ["C", 0.8333, 0.0, 0.348], ["C", 0.6667, 0.1667, 0.348], ["C", 0.8333, 0.5, 0.348], ["C", 0.0, 0.8333, 0.348], ["C", 0.0, 0.3333, 0.348], ["H", 0.1667, 0.6667, 0.3257], ["H", 0.3333, 0.0, 0.3257], ["H", 0.1667, 0.1667, 0.3257], ["H", 0.3333, 0.5, 0.3257], ["H", 0.5, 0.8333, 0.3257], ["H", 0.5, 0.3333, 0.3257], ["H", 0.6667, 0.6667, 0.3257], ["H", 0.8333, 0.0, 0.3257], ["H", 0.6667, 0.1667, 0.3257], ["H", 0.8333, 0.5, 0.3257], ["H", 0.0, 0.8333, 0.3257], ["H", 0.0, 0.3333, 0.3257], ["Si", 0.0029, 0.5049, 1.0], ["Si", 0.1603, 0.8375, 0.9992], ["Si", 0.0001, 0.0032, 0.0023], ["Si", 0.1658, 0.3367, 0.0014], ["Si", 0.3392, 0.6783, 0.9984], ["Si", 0.3332, 0.174, 0.9993], ["Si", 0.498, 0.5027, 0.0004], ["Si", 0.6698, 0.8383, 0.0019], ["Si", 0.4991, 0.0032, 0.0005], ["Si", 0.6691, 0.3376, 0.9994], ["Si", 0.831, 0.6694, 0.998], ["Si", 0.8329, 0.1675, 0.001], ["C", 0.1702, 0.6736, 0.0119], ["C", 0.331, 0.0047, 0.0118], ["C", 0.1678, 0.1705, 0.0138], ["C", 0.3332, 0.507, 0.0126], ["C", 0.5023, 0.8382, 0.0135], ["C", 0.5012, 0.3372, 0.0127], ["C", 0.6644, 0.6678, 0.0127], ["C", 0.8338, 0.0033, 0.0151], ["C", 0.6666, 0.1696, 0.0128], ["C", 0.8351, 0.5043, 0.0123], ["C", 0.9962, 0.8342, 0.0135], ["C", 0.999, 0.3358, 0.013], ["Si", 0.1676, 0.6681, 0.052], ["Si", 0.3325, 0.001, 0.052], ["Si", 0.1672, 0.1672, 0.0529], ["Si", 0.3336, 0.502, 0.0524], ["Si", 0.5001, 0.8338, 0.0527], ["Si", 0.5003, 0.3339, 0.0523], ["Si", 0.6663, 0.6665, 0.0524], ["Si", 0.8333, 0.0005, 0.0535], ["Si", 0.6667, 0.1672, 0.0524], ["Si", 0.8337, 0.501, 0.052], ["Si", 0.9991, 0.8328, 0.0525], ["Si", 0.9997, 0.3336, 0.0526], ["C", 0.1667, 0.5, 0.0655], ["C", 0.3333, 0.8333, 0.0655], ["C", 0.1667, 1.0, 0.0655], ["C", 0.3333, 0.3333, 0.0655], ["C", 0.5, 0.6667, 0.0655], ["C", 0.5, 0.1667, 0.0655], ["C", 0.6667, 0.5, 0.0655], ["C", 0.8333, 0.8333, 0.0655], ["C", 0.6667, 1.0, 0.0655], ["C", 0.8333, 0.3333, 0.0655], ["C", 0.0, 0.6667, 0.0655], ["C", 0.0, 0.1667, 0.0655], ["Si", 0.1667, 0.5, 0.1049], ["Si", 0.3333, 0.8333, 0.1049], ["Si", 0.1667, 1.0, 0.1049], ["Si", 0.3333, 0.3333, 0.1049], ["Si", 0.5, 0.6667, 0.1049], ["Si", 0.5, 0.1667, 0.1049], ["Si", 0.6667, 0.5, 0.1049], ["Si", 0.8333, 0.8333, 0.1049], ["Si", 0.6667, 1.0, 0.1049], ["Si", 0.8333, 0.3333, 0.1049], ["Si", 0.0, 0.6667, 0.1049], ["Si", 0.0, 0.1667, 0.1049], ["C", 0.1667, 0.6667, 0.1181], ["C", 0.3333, 0.0, 0.1181], ["C", 0.1667, 0.1667, 0.1181], ["C", 0.3333, 0.5, 0.1181], ["C", 0.5, 0.8333, 0.1181], ["C", 0.5, 0.3333, 0.1181], ["C", 0.6667, 0.6667, 0.1181], ["C", 0.8333, 0.0, 0.1181], ["C", 0.6667, 0.1667, 0.1181], ["C", 0.8333, 0.5, 0.1181], ["C", 0.0, 0.8333, 0.1181], ["C", 0.0, 0.3333, 0.1181], ["Si", 0.1667, 0.6667, 0.1574], ["Si", 0.3333, 0.0, 0.1574], ["Si", 0.1667, 0.1667, 0.1574], ["Si", 0.3333, 0.5, 0.1574], ["Si", 0.5, 0.8333, 0.1574], ["Si", 0.5, 0.3333, 0.1574], ["Si", 0.6667, 0.6667, 0.1574], ["Si", 0.8333, 0.0, 0.1574], ["Si", 0.6667, 0.1667, 0.1574], ["Si", 0.8333, 0.5, 0.1574], ["Si", 0.0, 0.8333, 0.1574], ["Si", 0.0, 0.3333, 0.1574], ["C", 1.0, 0.5, 0.1704], ["C", 0.1667, 0.8333, 0.1704], ["C", 0.0, 0.0, 0.1704], ["C", 0.1667, 0.3333, 0.1704], ["C", 0.3333, 0.6667, 0.1704], ["C", 0.3333, 0.1667, 0.1704], ["C", 0.5, 0.5, 0.1704], ["C", 0.6667, 0.8333, 0.1704], ["C", 0.5, 1.0, 0.1704], ["C", 0.6667, 0.3333, 0.1704], ["C", 0.8333, 0.6667, 0.1704], ["C", 0.8333, 0.1667, 0.1704], ["Si", 1.0, 0.5, 0.2099], ["Si", 0.1667, 0.8333, 0.2099], ["Si", 0.0, 0.0, 0.2099], ["Si", 0.1667, 0.3333, 0.2099], ["Si", 0.3333, 0.6667, 0.2099], ["Si", 0.3333, 0.1667, 0.2099], ["Si", 0.5, 0.5, 0.2099], ["Si", 0.6667, 0.8333, 0.2099], ["Si", 0.5, 1.0, 0.2099], ["Si", 0.6667, 0.3333, 0.2099], ["Si", 0.8333, 0.6667, 0.2099], ["Si", 0.8333, 0.1667, 0.2099], ["C", 0.1667, 0.6667, 0.223], ["C", 0.3333, 0.0, 0.223], ["C", 0.1667, 0.1667, 0.223], ["C", 0.3333, 0.5, 0.223], ["C", 0.5, 0.8333, 0.223], ["C", 0.5, 0.3333, 0.223], ["C", 0.6667, 0.6667, 0.223], ["C", 0.8333, 0.0, 0.223], ["C", 0.6667, 0.1667, 0.223], ["C", 0.8333, 0.5, 0.223], ["C", 0.0, 0.8333, 0.223], ["C", 0.0, 0.3333, 0.223], ["H", 0.1667, 0.6667, 0.2453], ["H", 0.3333, 0.0, 0.2453], ["H", 0.1667, 0.1667, 0.2453], ["H", 0.3333, 0.5, 0.2453], ["H", 0.5, 0.8333, 0.2453], ["H", 0.5, 0.3333, 0.2453], ["H", 0.6667, 0.6667, 0.2453], ["H", 0.8333, 0.0, 0.2453], ["H", 0.6667, 0.1667, 0.2453], ["H", 0.8333, 0.5, 0.2453], ["H", 0.0, 0.8333, 0.2453], ["H", 0.0, 0.3333, 0.2453], ["O", 0.5888, 0.1721, 0.9215], ["Si", 0.5965, 0.0545, 0.9019], ["O", 0.3378, 0.9804, 0.6499], ["Si", 0.0827, 0.0459, 0.7289], ["Si", 0.1816, 0.3856, 0.9035], ["La", 0.9827, 0.8315, 0.8677], ["La", 0.6143, 0.7726, 0.6919], ["O", 0.249, 0.1361, 0.797], ["O", 0.2576, 0.5472, 0.7089], ["O", 0.9825, 0.4966, 0.6049], ["Si", 0.8251, 0.2436, 0.8231], ["O", 0.9147, 0.9901, 0.8718], ["O", 0.2916, 0.8513, 0.9256], ["O", 0.2364, 0.2654, 0.8427], ["O", 0.7951, 0.6986, 0.7812], ["Si", 0.5126, 0.1082, 0.8449], ["La", 0.1294, 0.3934, 0.6687], ["Si", 0.8908, 0.0795, 0.895], ["O", 0.679, 0.2266, 0.8373], ["O", 0.3091, 0.3703, 0.9205], ["O", 0.2517, 0.4629, 0.8743], ["O", 0.0377, 0.2304, 0.9012], ["O", 0.694, 0.7416, 0.7322], ["Si", 0.8758, 0.1468, 0.709], ["O", 0.8402, 0.1063, 0.8317], ["O", 0.627, 0.3412, 0.7659], ["O", 0.8524, 0.3745, 0.9241], ["O", 0.834, 0.1453, 0.9667], ["O", 0.3554, 0.763, 0.7414], ["O", 0.8883, 0.6973, 0.6831], ["Si", 0.4861, 0.5089, 0.6413], ["O", 0.9977, 0.0188, 0.6043], ["O", 0.7626, 0.9972, 0.6937], ["La", 0.6653, 0.6573, 0.9284], ["Si", 0.0105, 0.7586, 0.7076], ["O", 0.5435, 0.904, 0.9201], ["O", 0.14, 0.4915, 0.9199], ["O", 0.7543, 0.9679, 0.7851], ["O", 0.2441, 0.1548, 0.7425], ["O", 0.5477, 0.9228, 0.6475], ["O", 0.5285, 0.0927, 0.6911], ["Si", 0.2994, 0.439, 0.8434], ["Si", 0.4194, 0.8592, 0.9445], ["O", 0.1869, 0.8569, 0.6044], ["Si", 0.4552, 0.9653, 0.6698], ["O", 0.3309, 0.2032, 0.965], ["O", 0.4474, 0.7524, 0.8503], ["O", 0.3323, 0.1422, 0.605], ["Si", 0.0291, 0.572, 0.8225], ["Si", 0.8147, 0.9574, 0.8163], ["La", 0.2103, 0.5055, 0.7717], ["O", 0.6509, 0.8444, 0.6045], ["O", 0.0034, 0.169, 0.6504], ["O", 0.3839, 0.7667, 0.7934], ["O", 0.489, 0.9914, 0.9668], ["O", 0.2773, 0.9243, 0.7678], ["O", 0.0814, 0.9102, 0.912], ["O", 0.4418, 0.2092, 0.8375], ["O", 0.4352, 0.9654, 0.8252], ["Si", 0.1289, 0.8229, 0.9318], ["Si", 0.9954, 0.1591, 0.6181], ["O", 0.1124, 0.2632, 0.7713], ["O", 0.6491, 0.4485, 0.9184], ["Si", 0.3962, 0.8785, 0.7677], ["O", 0.9569, 0.4016, 0.8322], ["O", 0.139, 0.3093, 0.605], ["O", 0.4812, 0.5312, 0.8413], ["Si", 0.2516, 0.2442, 0.7723], ["O", 0.6935, 0.3536, 0.6046], ["Si", 0.5705, 0.703, 0.8527], ["Si", 0.6884, 0.3365, 0.9321], ["Si", 0.3217, 0.3426, 0.9531], ["Si", 0.5114, 0.7963, 0.6245], ["O", 0.3618, 0.7064, 0.6059], ["O", 0.1862, 0.9811, 0.8422], ["O", 0.0187, 0.5068, 0.9666], ["O", 0.8383, 0.6394, 0.6053], ["O", 0.473, 0.4873, 0.9653], ["O", 0.925, 0.7001, 0.7366], ["Si", 0.8378, 0.4944, 0.6175], ["Si", 0.8423, 0.0046, 0.956], ["O", 0.8082, 0.1453, 0.7397], ["O", 0.1235, 0.7001, 0.7052], ["O", 0.9272, 0.2983, 0.6943], ["O", 0.0568, 0.5876, 0.7892], ["O", 0.6931, 0.8579, 0.9674], ["O", 0.6439, 0.7083, 0.8818], ["Si", 0.7337, 0.0909, 0.7695], ["O", 0.6412, 0.5586, 0.6572], ["O", 0.9571, 0.947, 0.8163], ["O", 0.3655, 0.7105, 0.9637], ["O", 0.4754, 0.0018, 0.6028], ["O", 0.689, 0.8037, 0.8295], ["O", 0.8155, 0.6684, 0.9649], ["O", 0.3961, 0.4016, 0.774], ["O", 0.0989, 0.9353, 0.7075], ["Si", 0.7595, 0.5319, 0.6744], ["O", 0.9654, 0.9401, 0.7526], ["O", 0.6834, 0.4299, 0.6999], ["O", 0.8397, 0.484, 0.6508], ["O", 0.4948, 0.6687, 0.6455], ["O", 0.181, 0.3385, 0.9674], ["O", 0.0294, 0.1429, 0.713], ["O", 0.855, 0.1636, 0.6043], ["La", 0.0671, 0.8428, 0.794], ["O", 0.0192, 0.6537, 0.9224], ["Si", 0.3606, 0.7886, 0.8273], ["Si", 0.3313, 0.9978, 0.6169], ["La", 0.5296, 0.2415, 0.727], ["O", 0.558, 0.0179, 0.7632], ["O", 0.3473, 0.3943, 0.6573], ["Si", 0.8273, 0.7654, 0.7506], ["O", 0.139, 0.8409, 0.9658], ["O", 0.4952, 0.042, 0.8756], ["O", 0.1883, 0.7056, 0.8354], ["O", 0.7561, 0.107, 0.8897], ["O", 0.4985, 0.4923, 0.6075], ["O", 0.9228, 0.6351, 0.8306], ["O", 0.6697, 0.3335, 0.9659], ["La", 0.628, 0.4684, 0.799], ["Si", 0.008, 0.5047, 0.9331], ["O", 0.9856, 0.0086, 0.9684], ["Si", 0.2744, 0.7034, 0.7112], ["Si", 0.2683, 0.1433, 0.831], ["O", 0.2444, 0.4945, 0.8181], ["O", 0.3869, 0.8096, 0.6874], ["O", 0.8403, 0.9782, 0.9234], ["O", 0.7986, 0.2331, 0.7896]]}, "structure_after_r2scan": {"lattice_angstrom": [[9.228, 5.328, 0.0], [-9.228, 5.328, 0.0], [0.0, 0.0, 47.991]], "sites_fractional": [["Si", 0.9991, 0.4974, 0.5699], ["Si", 0.1687, 0.8351, 0.571], ["Si", 0.9998, 0.0011, 0.571], ["Si", 0.1655, 0.3315, 0.5707], ["Si", 0.3372, 0.6719, 0.5716], ["Si", 0.3329, 0.1636, 0.5706], ["Si", 0.5019, 0.4978, 0.5725], ["Si", 0.6652, 0.834, 0.5709], ["Si", 0.4984, 0.0008, 0.5692], ["Si", 0.6683, 0.3325, 0.5696], ["Si", 0.8342, 0.6616, 0.5716], ["Si", 0.8359, 0.166, 0.5708], ["C", 0.1677, 0.6666, 0.5589], ["C", 0.3324, 0.9994, 0.5562], ["C", 0.1682, 0.1663, 0.5576], ["C", 0.3351, 0.5012, 0.5598], ["C", 0.5007, 0.8348, 0.5571], ["C", 0.4997, 0.3321, 0.5584], ["C", 0.6677, 0.666, 0.5594], ["C", 0.8322, 0.9978, 0.5576], ["C", 0.6684, 0.1657, 0.5581], ["C", 0.834, 0.499, 0.5563], ["C", 0.9994, 0.8324, 0.5593], ["C", 0.0009, 0.3332, 0.5572], ["Si", 0.1671, 0.6667, 0.5189], ["Si", 0.3328, 0.9998, 0.5179], ["Si", 0.167, 0.1664, 0.5186], ["Si", 0.3336, 0.5002, 0.5193], ["Si", 0.5, 0.8336, 0.5183], ["Si", 0.4996, 0.3331, 0.5188], ["Si", 0.667, 0.6664, 0.5192], ["Si", 0.8328, 0.9994, 0.5186], ["Si", 0.6674, 0.1664, 0.5185], ["Si", 0.8334, 0.4999, 0.518], ["Si", 0.9997, 0.8331, 0.5191], ["Si", 0.9999, 0.3332, 0.5183], ["C", 0.1667, 0.5, 0.5056], ["C", 0.3333, 0.8333, 0.5056], ["C", 0.1667, 1.0, 0.5056], ["C", 0.3333, 0.3333, 0.5056], ["C", 0.5, 0.6667, 0.5056], ["C", 0.5, 0.1667, 0.5056], ["C", 0.6667, 0.5, 0.5056], ["C", 0.8333, 0.8333, 0.5056], ["C", 0.6667, 1.0, 0.5056], ["C", 0.8333, 0.3333, 0.5056], ["C", 0.0, 0.6667, 0.5056], ["C", 0.0, 0.1667, 0.5056], ["Si", 0.1667, 0.5, 0.4661], ["Si", 0.3333, 0.8333, 0.4661], ["Si", 0.1667, 1.0, 0.4661], ["Si", 0.3333, 0.3333, 0.4661], ["Si", 0.5, 0.6667, 0.4661], ["Si", 0.5, 0.1667, 0.4661], ["Si", 0.6667, 0.5, 0.4661], ["Si", 0.8333, 0.8333, 0.4661], ["Si", 0.6667, 1.0, 0.4661], ["Si", 0.8333, 0.3333, 0.4661], ["Si", 0.0, 0.6667, 0.4661], ["Si", 0.0, 0.1667, 0.4661], ["C", 0.1667, 0.6667, 0.453], ["C", 0.3333, 0.0, 0.453], ["C", 0.1667, 0.1667, 0.453], ["C", 0.3333, 0.5, 0.453], ["C", 0.5, 0.8333, 0.453], ["C", 0.5, 0.3333, 0.453], ["C", 0.6667, 0.6667, 0.453], ["C", 0.8333, 0.0, 0.453], ["C", 0.6667, 0.1667, 0.453], ["C", 0.8333, 0.5, 0.453], ["C", 0.0, 0.8333, 0.453], ["C", 0.0, 0.3333, 0.453], ["Si", 0.1667, 0.6667, 0.4136], ["Si", 0.3333, 0.0, 0.4136], ["Si", 0.1667, 0.1667, 0.4136], ["Si", 0.3333, 0.5, 0.4136], ["Si", 0.5, 0.8333, 0.4136], ["Si", 0.5, 0.3333, 0.4136], ["Si", 0.6667, 0.6667, 0.4136], ["Si", 0.8333, 0.0, 0.4136], ["Si", 0.6667, 0.1667, 0.4136], ["Si", 0.8333, 0.5, 0.4136], ["Si", 0.0, 0.8333, 0.4136], ["Si", 0.0, 0.3333, 0.4136], ["C", 1.0, 0.5, 0.4006], ["C", 0.1667, 0.8333, 0.4006], ["C", 0.0, 0.0, 0.4006], ["C", 0.1667, 0.3333, 0.4006], ["C", 0.3333, 0.6667, 0.4006], ["C", 0.3333, 0.1667, 0.4006], ["C", 0.5, 0.5, 0.4006], ["C", 0.6667, 0.8333, 0.4006], ["C", 0.5, 1.0, 0.4006], ["C", 0.6667, 0.3333, 0.4006], ["C", 0.8333, 0.6667, 0.4006], ["C", 0.8333, 0.1667, 0.4006], ["Si", 1.0, 0.5, 0.3612], ["Si", 0.1667, 0.8333, 0.3612], ["Si", 0.0, 0.0, 0.3612], ["Si", 0.1667, 0.3333, 0.3612], ["Si", 0.3333, 0.6667, 0.3612], ["Si", 0.3333, 0.1667, 0.3612], ["Si", 0.5, 0.5, 0.3612], ["Si", 0.6667, 0.8333, 0.3612], ["Si", 0.5, 1.0, 0.3612], ["Si", 0.6667, 0.3333, 0.3612], ["Si", 0.8333, 0.6667, 0.3612], ["Si", 0.8333, 0.1667, 0.3612], ["C", 0.1667, 0.6667, 0.348], ["C", 0.3333, 0.0, 0.348], ["C", 0.1667, 0.1667, 0.348], ["C", 0.3333, 0.5, 0.348], ["C", 0.5, 0.8333, 0.348], ["C", 0.5, 0.3333, 0.348], ["C", 0.6667, 0.6667, 0.348], ["C", 0.8333, 0.0, 0.348], ["C", 0.6667, 0.1667, 0.348], ["C", 0.8333, 0.5, 0.348], ["C", 0.0, 0.8333, 0.348], ["C", 0.0, 0.3333, 0.348], ["H", 0.1667, 0.6667, 0.3257], ["H", 0.3333, 0.0, 0.3257], ["H", 0.1667, 0.1667, 0.3257], ["H", 0.3333, 0.5, 0.3257], ["H", 0.5, 0.8333, 0.3257], ["H", 0.5, 0.3333, 0.3257], ["H", 0.6667, 0.6667, 0.3257], ["H", 0.8333, 0.0, 0.3257], ["H", 0.6667, 0.1667, 0.3257], ["H", 0.8333, 0.5, 0.3257], ["H", 0.0, 0.8333, 0.3257], ["H", 0.0, 0.3333, 0.3257], ["Si", 0.0025, 0.5007, 0.9996], ["Si", 0.1597, 0.8333, 0.9995], ["Si", 0.9996, 0.0004, 0.0025], ["Si", 0.1649, 0.3332, 0.0014], ["Si", 0.3379, 0.6747, 0.9985], ["Si", 0.3322, 0.1697, 0.9996], ["Si", 0.496, 0.4982, 0.0005], ["Si", 0.6679, 0.8346, 0.0025], ["Si", 0.498, 0.9999, 0.0006], ["Si", 0.6683, 0.3333, 0.9992], ["Si", 0.8309, 0.6661, 0.9983], ["Si", 0.8317, 0.1641, 0.001], ["C", 0.1686, 0.6696, 0.012], ["C", 0.3303, 0.0012, 0.012], ["C", 0.167, 0.1676, 0.014], ["C", 0.3321, 0.5041, 0.0127], ["C", 0.501, 0.8354, 0.0137], ["C", 0.5011, 0.334, 0.0127], ["C", 0.663, 0.6642, 0.0128], ["C", 0.833, 0.0005, 0.0153], ["C", 0.6656, 0.1664, 0.0128], ["C", 0.8347, 0.5005, 0.0121], ["C", 0.9963, 0.832, 0.0136], ["C", 0.9982, 0.3325, 0.013], ["Si", 0.1672, 0.6673, 0.0519], ["Si", 0.3323, 0.0004, 0.052], ["Si", 0.1669, 0.1666, 0.0529], ["Si", 0.3333, 0.5016, 0.0523], ["Si", 0.4998, 0.8333, 0.0527], ["Si", 0.5004, 0.3334, 0.0522], ["Si", 0.6659, 0.6656, 0.0524], ["Si", 0.8331, 0.0001, 0.0535], ["Si", 0.6665, 0.1665, 0.0523], ["Si", 0.8337, 0.5003, 0.0518], ["Si", 0.9991, 0.8324, 0.0525], ["Si", 0.9994, 0.3329, 0.0525], ["C", 0.1667, 0.5, 0.0655], ["C", 0.3333, 0.8333, 0.0655], ["C", 0.1667, 1.0, 0.0655], ["C", 0.3333, 0.3333, 0.0655], ["C", 0.5, 0.6667, 0.0655], ["C", 0.5, 0.1667, 0.0655], ["C", 0.6667, 0.5, 0.0655], ["C", 0.8333, 0.8333, 0.0655], ["C", 0.6667, 1.0, 0.0655], ["C", 0.8333, 0.3333, 0.0655], ["C", 0.0, 0.6667, 0.0655], ["C", 0.0, 0.1667, 0.0655], ["Si", 0.1667, 0.5, 0.1049], ["Si", 0.3333, 0.8333, 0.1049], ["Si", 0.1667, 1.0, 0.1049], ["Si", 0.3333, 0.3333, 0.1049], ["Si", 0.5, 0.6667, 0.1049], ["Si", 0.5, 0.1667, 0.1049], ["Si", 0.6667, 0.5, 0.1049], ["Si", 0.8333, 0.8333, 0.1049], ["Si", 0.6667, 1.0, 0.1049], ["Si", 0.8333, 0.3333, 0.1049], ["Si", 0.0, 0.6667, 0.1049], ["Si", 0.0, 0.1667, 0.1049], ["C", 0.1667, 0.6667, 0.1181], ["C", 0.3333, 0.0, 0.1181], ["C", 0.1667, 0.1667, 0.1181], ["C", 0.3333, 0.5, 0.1181], ["C", 0.5, 0.8333, 0.1181], ["C", 0.5, 0.3333, 0.1181], ["C", 0.6667, 0.6667, 0.1181], ["C", 0.8333, 0.0, 0.1181], ["C", 0.6667, 0.1667, 0.1181], ["C", 0.8333, 0.5, 0.1181], ["C", 0.0, 0.8333, 0.1181], ["C", 0.0, 0.3333, 0.1181], ["Si", 0.1667, 0.6667, 0.1574], ["Si", 0.3333, 0.0, 0.1574], ["Si", 0.1667, 0.1667, 0.1574], ["Si", 0.3333, 0.5, 0.1574], ["Si", 0.5, 0.8333, 0.1574], ["Si", 0.5, 0.3333, 0.1574], ["Si", 0.6667, 0.6667, 0.1574], ["Si", 0.8333, 0.0, 0.1574], ["Si", 0.6667, 0.1667, 0.1574], ["Si", 0.8333, 0.5, 0.1574], ["Si", 0.0, 0.8333, 0.1574], ["Si", 0.0, 0.3333, 0.1574], ["C", 1.0, 0.5, 0.1704], ["C", 0.1667, 0.8333, 0.1704], ["C", 0.0, 0.0, 0.1704], ["C", 0.1667, 0.3333, 0.1704], ["C", 0.3333, 0.6667, 0.1704], ["C", 0.3333, 0.1667, 0.1704], ["C", 0.5, 0.5, 0.1704], ["C", 0.6667, 0.8333, 0.1704], ["C", 0.5, 1.0, 0.1704], ["C", 0.6667, 0.3333, 0.1704], ["C", 0.8333, 0.6667, 0.1704], ["C", 0.8333, 0.1667, 0.1704], ["Si", 1.0, 0.5, 0.2099], ["Si", 0.1667, 0.8333, 0.2099], ["Si", 0.0, 0.0, 0.2099], ["Si", 0.1667, 0.3333, 0.2099], ["Si", 0.3333, 0.6667, 0.2099], ["Si", 0.3333, 0.1667, 0.2099], ["Si", 0.5, 0.5, 0.2099], ["Si", 0.6667, 0.8333, 0.2099], ["Si", 0.5, 1.0, 0.2099], ["Si", 0.6667, 0.3333, 0.2099], ["Si", 0.8333, 0.6667, 0.2099], ["Si", 0.8333, 0.1667, 0.2099], ["C", 0.1667, 0.6667, 0.223], ["C", 0.3333, 0.0, 0.223], ["C", 0.1667, 0.1667, 0.223], ["C", 0.3333, 0.5, 0.223], ["C", 0.5, 0.8333, 0.223], ["C", 0.5, 0.3333, 0.223], ["C", 0.6667, 0.6667, 0.223], ["C", 0.8333, 0.0, 0.223], ["C", 0.6667, 0.1667, 0.223], ["C", 0.8333, 0.5, 0.223], ["C", 0.0, 0.8333, 0.223], ["C", 0.0, 0.3333, 0.223], ["H", 0.1667, 0.6667, 0.2453], ["H", 0.3333, 0.0, 0.2453], ["H", 0.1667, 0.1667, 0.2453], ["H", 0.3333, 0.5, 0.2453], ["H", 0.5, 0.8333, 0.2453], ["H", 0.5, 0.3333, 0.2453], ["H", 0.6667, 0.6667, 0.2453], ["H", 0.8333, 0.0, 0.2453], ["H", 0.6667, 0.1667, 0.2453], ["H", 0.8333, 0.5, 0.2453], ["H", 0.0, 0.8333, 0.2453], ["H", 0.0, 0.3333, 0.2453], ["O", 0.5897, 0.1626, 0.9201], ["Si", 0.5988, 0.0436, 0.9011], ["O", 0.347, 0.9895, 0.6504], ["Si", 0.0925, 0.9817, 0.7284], ["Si", 0.1742, 0.3578, 0.9023], ["La", 0.9901, 0.8051, 0.8688], ["La", 0.6081, 0.741, 0.6923], ["O", 0.2281, 0.0947, 0.7953], ["O", 0.3219, 0.5513, 0.7022], ["O", 0.9794, 0.4909, 0.604], ["Si", 0.8267, 0.1962, 0.8228], ["O", 0.8944, 0.943, 0.874], ["O", 0.2937, 0.8477, 0.9255], ["O", 0.231, 0.2187, 0.8434], ["O", 0.7951, 0.6566, 0.7816], ["Si", 0.5108, 0.0726, 0.8421], ["La", 0.1749, 0.3085, 0.6823], ["Si", 0.8844, 0.0507, 0.8949], ["O", 0.6759, 0.1878, 0.8323], ["O", 0.3043, 0.3516, 0.9203], ["O", 0.2372, 0.4244, 0.8721], ["O", 0.0357, 0.1985, 0.9004], ["O", 0.7054, 0.7096, 0.7311], ["Si", 0.8839, 0.0922, 0.7108], ["O", 0.8265, 0.0543, 0.8341], ["O", 0.6946, 0.3199, 0.7654], ["O", 0.851, 0.3638, 0.924], ["O", 0.832, 0.1393, 0.9667], ["O", 0.3598, 0.7247, 0.7413], ["O", 0.9056, 0.6576, 0.6834], ["Si", 0.5018, 0.5029, 0.6401], ["O", 0.999, 0.0224, 0.6047], ["O", 0.7658, 0.9681, 0.691], ["La", 0.6614, 0.6479, 0.9299], ["Si", 0.0132, 0.6939, 0.7094], ["O", 0.5438, 0.8957, 0.9203], ["O", 0.1319, 0.4651, 0.9183], ["O", 0.7448, 0.906, 0.7887], ["O", 0.2534, 0.0996, 0.7402], ["O", 0.5349, 0.901, 0.6485], ["O", 0.5416, 0.0814, 0.692], ["Si", 0.2913, 0.392, 0.8425], ["Si", 0.4205, 0.8546, 0.9445], ["O", 0.191, 0.8578, 0.6049], ["Si", 0.454, 0.9581, 0.6703], ["O", 0.3288, 0.195, 0.9653], ["O", 0.4389, 0.7071, 0.8501], ["O", 0.3346, 0.1424, 0.6049], ["Si", 0.0191, 0.5272, 0.8254], ["Si", 0.8072, 0.9042, 0.8199], ["La", 0.1828, 0.4685, 0.7715], ["O", 0.6458, 0.833, 0.6051], ["O", 0.0135, 0.1745, 0.6505], ["O", 0.3778, 0.7189, 0.7935], ["O", 0.4873, 0.9865, 0.9668], ["O", 0.2783, 0.8803, 0.7701], ["O", 0.0756, 0.8954, 0.9131], ["O", 0.4404, 0.1711, 0.8323], ["O", 0.434, 0.9218, 0.8251], ["Si", 0.1293, 0.8118, 0.9323], ["Si", 0.0009, 0.1666, 0.6181], ["O", 0.1597, 0.2564, 0.7622], ["O", 0.6479, 0.4392, 0.9189], ["Si", 0.3986, 0.8368, 0.7682], ["O", 0.9535, 0.355, 0.8335], ["O", 0.1439, 0.3106, 0.6044], ["O", 0.4713, 0.4835, 0.8425], ["Si", 0.2734, 0.2034, 0.7681], ["O", 0.6877, 0.3457, 0.6034], ["Si", 0.5566, 0.6528, 0.8541], ["Si", 0.6869, 0.326, 0.9318], ["Si", 0.319, 0.3328, 0.9531], ["Si", 0.5047, 0.7799, 0.6249], ["O", 0.3586, 0.6997, 0.6057], ["O", 0.1918, 0.9428, 0.8408], ["O", 0.0214, 0.4967, 0.9662], ["O", 0.8363, 0.6316, 0.6054], ["O", 0.4688, 0.479, 0.9654], ["O", 0.9178, 0.6414, 0.7374], ["Si", 0.8331, 0.4828, 0.6165], ["Si", 0.839, 0.9972, 0.9565], ["O", 0.8134, 0.0564, 0.7418], ["O", 0.1141, 0.6193, 0.7103], ["O", 0.9625, 0.2609, 0.7046], ["O", 0.0335, 0.5421, 0.7917], ["O", 0.6902, 0.852, 0.9681], ["O", 0.6155, 0.665, 0.8848], ["Si", 0.7374, 0.031, 0.7711], ["O", 0.6594, 0.5705, 0.657], ["O", 0.9536, 0.9005, 0.82], ["O", 0.3646, 0.7058, 0.9638], ["O", 0.4785, 0.0016, 0.6032], ["O", 0.6863, 0.7495, 0.8328], ["O", 0.8185, 0.6643, 0.9652], ["O", 0.4411, 0.3255, 0.7691], ["O", 0.1173, 0.8695, 0.7097], ["Si", 0.7576, 0.5119, 0.6733], ["O", 0.9762, 0.8893, 0.7532], ["O", 0.6679, 0.4117, 0.6983], ["O", 0.8204, 0.4522, 0.6492], ["O", 0.4856, 0.6481, 0.6453], ["O", 0.1801, 0.3319, 0.9674], ["O", 0.0292, 0.0645, 0.7102], ["O", 0.8577, 0.1662, 0.6046], ["La", 0.0634, 0.7989, 0.7951], ["O", 0.0276, 0.6424, 0.9221], ["Si", 0.356, 0.7457, 0.827], ["Si", 0.336, 0.9998, 0.6171], ["La", 0.5573, 0.2299, 0.7297], ["O", 0.5636, 0.9743, 0.7655], ["O", 0.3808, 0.3688, 0.6562], ["Si", 0.8285, 0.7175, 0.7505], ["O", 0.1391, 0.8308, 0.9661], ["O", 0.4992, 0.0264, 0.8742], ["O", 0.184, 0.6604, 0.8354], ["O", 0.7583, 0.0915, 0.8893], ["O", 0.5088, 0.4917, 0.6065], ["O", 0.9153, 0.5892, 0.835], ["O", 0.6683, 0.3226, 0.9657], ["La", 0.6542, 0.4173, 0.7991], ["Si", 0.0089, 0.4898, 0.9327], ["O", 0.984, 0.0047, 0.9686], ["Si", 0.2861, 0.6758, 0.7099], ["Si", 0.2643, 0.1035, 0.8287], ["O", 0.239, 0.439, 0.8153], ["O", 0.3642, 0.8073, 0.6884], ["O", 0.8318, 0.9605, 0.9244], ["O", 0.8231, 0.1814, 0.7891]]}, "definitions": "The barrier for holes is the channel's valence edge less the insulator's, and that for electrons is the insulator's conduction edge less the channel's. By our own rule, the glass's valence edge passes over one filled level for every 20 anions, which in oxides usually puts it 0.2 to 0.7 eV under the highest, and with nitrogen can put it further. Its conduction edge passes over up to as many empty levels that are spread over fewer than ten atoms.", "notes_on_the_results": {"known_limit": "Against 12 measured cases on GaN and SiC, ten of this method's conduction edges were within about 0.8 eV, as often high as low. MgO's was about 3 eV too low, and that of an oxide of Al and Ti 1.5 eV too high. So a change in the barrier for electrons between insulators was no better than predicting none. "}, "run_times": ["r²SCAN and HSE06 on the channel's crystal (8 atoms): 8 s on 16 vCPUs (Intel Xeon).", "melt, quench and vibrations of the glass with PET-MAD, 6 runs (116 atoms): 2,178 to 2,872 s each on 4 vCPUs (AMD EPYC).", "r²SCAN relaxation of the glass in the DFT code, 6 runs (116 atoms): 149 to 492 s each on 16 vCPUs (AMD EPYC).", "levels of the glass in the DFT code, once with HSE06 and twice with dielectric-dependent PBE0, 6 runs (116 atoms): 288 to 485 s each on 16 vCPUs (AMD EPYC, Intel Xeon).", "melt and quench of the insulator on the channel with PET-MAD, 10 runs (296 atoms): 1,077 to 1,782 s each on 16 vCPUs (AMD EPYC).", "r²SCAN relaxation of the stack in the DFT code, 10 runs (392 atoms): 260 to 759 s each on 16 vCPUs (AMD EPYC, Intel Xeon)."]}